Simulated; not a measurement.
{"formula": "Sn4AsSe7", "space_group": "Cm", "property": "electric field gradients and quadrupole couplings", "method": {"name": "r²SCAN+rVV10", "program": "dft", "known_error": "In our tests on 74 crystals, 83 quadrupole couplings of various elements lay typically 10% from the measured ones, and within 25% four times in five, though small ones can be far off."}, "notes": ["The gradients are for atoms at rest. Vzz is the tensor's principal value of largest size. A coupling is the size of eQVzz/h, for the isotope's tabulated quadrupole moment Q (Stone, IAEA, INDC(NDS)-0833, 2021). A site's number counts its element's sites in the structure's order.", "Spin–orbit coupling is left out, which can move the gradients at and beside Sn. In our tests it moved some heavy elements' by next to nothing, and Bi's in Bi₂Se₃ by over half."], "caution": "Some of these results are doubtful; see the notes after them.", "structure": {"cell": {"a": 13.016, "b": 3.99, "c": 12.461, "beta": 104.36}, "sites": [["Sn", "2a", 0, 0, 0], ["Sn", "2a", 0.1032, 0, 0.4467], ["Sn", "2a", 0.3442, 0, 0.2023], ["Sn", "2a", 0.6662, 0, 0.827], ["As", "2a", 0.846, 0, 0.5632], ["Se", "2a", 0.0123, 0, 0.7909], ["Se", "2a", 0.2574, 0, 0.6443], ["Se", "2a", 0.3504, 0, 0.9737], ["Se", "2a", 0.4747, 0, 0.4902], ["Se", "2a", 0.6496, 0, 0.0472], ["Se", "2a", 0.726, 0, 0.3792], ["Se", "2a", 0.9966, 0, 0.2193]], "relaxed_in": "r²SCAN+rVV10", "starting_structure": "a calculated one from the Alexandria database"}, "values": {"sites": {"Sn1": {"Vzz_1e21_V_per_m2": -2.2, "asymmetry": 0.93}, "Sn2": {"Vzz_1e21_V_per_m2": 3.36, "asymmetry": 0.15}, "Sn3": {"Vzz_1e21_V_per_m2": -10.8, "asymmetry": 0.65}, "Sn4": {"Vzz_1e21_V_per_m2": -10.7, "asymmetry": 0.42}, "As": {"Vzz_1e21_V_per_m2": -7.18, "asymmetry": 0.37, "Vzz_axis": "at 41° to its shortest bond (to Se)", "isotope": "75As", "quadrupole_coupling_size_MHz": 54.0, "highest_NQR_line_MHz": 27.6}, "Se1": {"Vzz_1e21_V_per_m2": 12.1, "asymmetry": 0.06}, "Se2": {"Vzz_1e21_V_per_m2": 15.4, "asymmetry": 0.62}, "Se3": {"Vzz_1e21_V_per_m2": -9.9, "asymmetry": 0.89}, "Se4": {"Vzz_1e21_V_per_m2": -30.4, "asymmetry": 0.28}, "Se5": {"Vzz_1e21_V_per_m2": -8.43, "asymmetry": 0.94}, "Se6": {"Vzz_1e21_V_per_m2": 17.3, "asymmetry": 0.27}, "Se7": {"Vzz_1e21_V_per_m2": 12.2, "asymmetry": 0.11}}}, "ground_state": {"method": "r²SCAN+rVV10", "program": "dft", "energy_above_hull_meV_per_atom": 62, "magnetic_order": "none"}, "notes_on_the_results": {"notes": ["By Löwdin's projections, As's p orbital along the axis of Vzz holds 0.98 electrons, and the two across it 0.90 each on average. These counts move charge from anions to cations, so they compare only between sites with like neighbours, and to about 0.03 electron. In our tests an imbalance of under 0.2 electron followed the gradient poorly.", "At Sn1, Sn2, Sn3, Sn4, Se1, Se2, Se3, Se4, Se5, Se6 and Se7, a coarser mesh of k-points may change the gradient by up to a quarter, or by 0.04 × 10²¹ V/m² where it is small.", "Where the asymmetry is near 1, Vzz's sign and axis say little."]}, "run_times": {"this_property": ["r²SCAN+rVV10 single point with electric field gradients, 2 runs (12 atoms): 32 s (320 k-points) and 60 s (640 k-points) on 16 vCPUs (AMD EPYC).", "r²SCAN+rVV10 single point (12 atoms, 288 k-points): 46 s on 16 vCPUs (AMD EPYC).", "Together these used 37 vCPU-minutes."]}}